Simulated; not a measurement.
{"formula": "Cu2BeSiTe4", "space_group": "I-42m", "property": "piezoelectric response", "method": {"name": "r²SCAN+rVV10, from the Berry phases and stresses of strained cells, the Born charges and the vibrations at Γ, at 0 K, with the response to a field in r²SCAN", "program": "dft", "known_error": "In our tests of r²SCAN on three crystals like wurtzite, d₃₃ was 2 to 20% from the measured one, and a soft crystal's coefficients, or those whose electrons' and atoms' parts largely cancel, can be much further off."}, "notes": ["The coefficients are the independent ones of one domain, in Voigt's notation, with x along a and y in the plane of a and b. e is for a held strain, and d for a free crystal.", "The remaining notes are on the crystal's structure and ground state.", "The ground state's two gaps alone don't show whether spin–orbit coupling has inverted the bands.", "r²SCAN+rVV10 puts Cu's and Ag's filled d levels too high, so such a compound's gap is typically 0.6 to 1.1 eV too narrow, and can close.", "With spin–orbit coupling a gap in r²SCAN+rVV10 is usually too narrow, unless the bands are inverted, so it needn't be nearer the real one than the gap without."], "caution": "Some of these results are doubtful; see the notes after them.", "values": {"largest_longitudinal_e_C_per_m2": 0.17, "largest_longitudinal_d_pC_per_N": 2.0, "largest_shear_d_pC_per_N": 3.8, "size_of_hydrostatic_d_pC_per_N": 0.0, "largest_longitudinal_g_mV_m_per_N": 18.8, "largest_thickness_coupling_k2_percent": 0.2, "largest_shear_thickness_coupling_k2_percent": 0.6, "largest_clamped_film_e31f_C_per_m2": 0.16, "largest_harvesting_figure_GPa": 0.2, "e_C_per_m2": {"e14": -0.16, "e36": -0.12}, "d_pC_per_N": {"d14": -3.8, "d36": -2.8}, "elastic_constants_GPa": {"C11": 88.9, "C12": 48.5, "C13": 48.3, "C33": 92.0, "C44": 41.9, "C66": 41.5}}, "structure": {"cell": {"a": 5.786, "c": 11.838}, "sites": [["Cu", "4d", 0, 0.5, 0.25], ["Be", "2a", 0, 0, 0], ["Si", "2b", 0, 0, 0.5], ["Te", "8i", 0.244, 0.244, 0.1245]], "relaxed_in": "r²SCAN+rVV10", "starting_structure": "a calculated one, made by putting other elements into a structure from the Materials Project or the Crystallography Open Database and relaxing it with the learned potential PET-OMat"}, "ground_state": {"method": "r²SCAN+rVV10", "program": "dft", "energy_above_hull_meV_per_atom": 33, "magnetic_order": "none"}, "notes_on_the_results": {"notes": ["The longitudinal e is largest in size along (x, y, z) = (0.58, 0.58, 0.58), at −0.17 C/m². Of that, −0.59 comes from the electrons with the atoms held, and +0.42 from the atoms' shifts.", "A plate's most nearly longitudinal thickness vibration has a coupling k² of up to 0.2%, with the plate's normal along (x, y, z) = (0.58, 0.58, 0.57). Along it, the static permittivity with the cell held is 11.9, and the stiffness against stretching is 118 GPa. A shear thickness vibration's k² is up to 0.6%, with the normal along the lattice's [110]. Its motion is along (x, y, z) = (0.00, 0.00, 1.00), with an e of 0.16 C/m² in size and a stiffness at zero field of 41.9 GPa. The static permittivity along that normal is 12.0.", "In a film that its substrate holds in the plane, the transverse coefficient e₃₁,f, which is the charge on its faces for a stretch in the plane, is up to 0.16 C/m² in size, with the film's normal along a. With that normal, e₃₁,f is −0.16 C/m² for a stretch along (x, y, z) = (0.00, 0.71, 0.71), against +0.16 for one across that. Of the −0.16, −0.54 comes from the electrons with the atoms held, and +0.38 from the atoms' shifts, to which the vibration at 319 cm⁻¹ (82% Si and 12% Te, by kinetic energy) gives +0.26. The harvesting figure e₃₁,f²/ε is up to 0.2 GPa, with the normal along a, where the film's relative permittivity is 12.0.", "In size, the largest longitudinal d is 2.0 pC/N, along (x, y, z) = (0.58, 0.58, 0.58). The largest voltage coefficient g of a plate with electrodes on its faces, which is d over the free crystal's permittivity, both along its normal, is 18.8 mV m/N, along (x, y, z) = (0.58, 0.58, 0.58). The largest shear coefficient of any cut is 3.8 pC/N in size, with the field along a, and the shear in the plane normal to the field. The crystal isn't polar, so an equal pressure on all sides gives no polarisation.", "The electrons' and the atoms' parts largely cancel, so e and the figures that follow from it are rough.", "Spin–orbit coupling more than halves the gap in r²SCAN+rVV10, so these values, which leave it out, may be far off."]}, "run_times": {"this_property": ["r²SCAN+rVV10 finite-difference Γ-point phonons with their ground state (8 atoms, 200 k-points): 5.7 min on 4 vCPUs (Intel Xeon Platinum 8488C).", "r²SCAN DFPT permittivity and Born charges with their ground state (8 atoms, 200 k-points, further k-points of its own for the field's response): 3.0 min on 4 vCPUs (Intel Xeon 6975P-C).", "r²SCAN+rVV10 single point with Berry-phase polarisation, 5 runs (8 atoms, 8×8×8 k-mesh): 2.0 to 3.7 min each on 4 vCPUs (Intel Xeon), summing to 14 min.", "Together these used 93 vCPU-minutes."]}}